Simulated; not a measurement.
{"formula": "Dy6Co2Al", "space_group": "Immm", "property": "magnetic ground state among collinear orders", "method": {"name": "r²SCAN", "program": "our DFT code", "known_error": "On metals of V to Ni other than oxides and halides in our tests, it told rightly whether a magnet has a net moment or is an antiferromagnet in 82 of 96, made strong magnets' net moments 14% too large on average, and gave moments to 13 of 22 that have no magnetic order. Its competing phases and elements may have used one too. Put on one zero, their energies agreed within 0.13 meV per atom in nine of ten, but about one magnetic run in fifty ended in another state."}, "notes": ["The moments are spins alone, and a site's is that within a sphere whose radius is about 0.4 of its atom's shortest bond.", "A label such as Dy1 counts that element's sites, in the structure's order.", "Dy is calculated as trivalent, with its 4f electrons held in the core, so their moment and levels are left out. Its PAW file is pslibrary's, regenerated with an added f projector that was set by agreement with VASP.", "r²SCAN puts the magnetic metals Cr, Fe and Co too low in energy beside many of their compounds, so one that has been made can seem unstable, most of all where that element is among its competing phases.", "r²SCAN can give a metal moments that are too large, or that the real one lacks, and can choose the wrong order."], "caution": "Some of these results are doubtful; see the notes after them.", "values": {"magnetic_order_without_4f_moments": "antiferromagnetic", "kind_of_order_is_decided_in_this_method": true, "net_moment_without_4f_moments_μB_per_formula_unit": 0.0, "site_moments_without_4f_moments_μB": {"Dy1": [0.09, -0.09], "Dy2": [0.08, -0.08], "Co1": [0.8, -0.8], "Co2": [0.76, -0.76]}, "list_of_orders": [{"order": "the ground state's order (spins opposed in none of the Co2–Co2 pairs at 2.22 Å, none of the Co1–Co1 pairs at 3.28 Å, none of the Co1–Co2 pairs at 4.14 Å and all at 5.69 Å)", "energy_meV_per_magnetic_atom": -6.3}, {"order": "spins opposed in none of the Co2–Co2 pairs at 2.22 Å, none of the Co1–Co1 pairs at 3.28 Å, none of the Co1–Co2 pairs at 4.14 Å and half at 5.69 Å", "energy_meV_per_magnetic_atom": -2.9}, {"order": "spins opposed in none of the Co2–Co2 pairs at 2.22 Å, none of the Co1–Co1 pairs at 3.28 Å, all of the Co1–Co2 pairs at 4.14 Å and none at 5.69 Å", "energy_meV_per_magnetic_atom": -2.8}, {"order": "spins opposed in all of the Co2–Co2 pairs at 2.22 Å, none of the Co1–Co1 pairs at 3.28 Å, all of the Co1–Co2 pairs at 4.14 Å and half at 5.69 Å (0.2 to 0.7 μB on Co)", "energy_meV_per_magnetic_atom": 0.0}, {"order": "spins opposed in none of the Co2–Co2 pairs at 2.22 Å, none of the Co1–Co1 pairs at 3.28 Å, all of the Co1–Co2 pairs at 4.14 Å and all at 5.69 Å", "energy_meV_per_magnetic_atom": 0}]}, "structure": {"cell": {"a": 9.211, "b": 9.574, "c": 9.865}, "sites": [["Dy", "8l", 0, 0.3021, 0.238], ["Dy", "8m", 0.1875, 0, 0.1743], ["Dy", "8n", 0.2827, 0.3189, 0], ["Co", "4g", 0, 0.1706, 0], ["Co", "4i", 0, 0, 0.3876], ["Al", "2b", 0, 0.5, 0.5], ["Al", "2d", 0.5, 0, 0.5]], "relaxed_in": "r²SCAN", "starting_structure": "a calculated one from the Open Quantum Materials Database"}, "ground_state": {"method": "r²SCAN", "program": "our DFT code", "energy_above_hull_meV_per_atom": 6}, "notes_on_the_results": {"notes": ["By their coarse meshes of k-points, the list's energies can be several meV off.", "Spins are parallel out to 4.16 Å, and opposed in all of the Co1–Co2 pairs at 5.69 Å and in none at 6.26 Å. The spins form alternating (100) layers, 4.6 Å apart.", "This is the lowest state found from 19 collinear starts. The list's distances and energies, per Co, are from rougher runs with fewer k-points, on the structure relaxed from parallel spins. With the two compared states relaxed and with the full k-points, this state lies 6.8 meV per Co below the state that parallel spins led to. Some spins of a parallel start turned over by themselves, so there is no relaxed parallel state to compare with. The list leaves out further states, from −2.1 up."]}}